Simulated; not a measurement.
{"material": "amorphous Al₀.₉Tm₀.₁O₁.₅ on GaN", "family": "amorphous insulators on GaN and silicon carbide", "design": {"channel": "GaN", "host": "Al", "guest": "Tm", "share": 0.1, "nitrogen": 0}, "what": "one cell of amorphous Al₀.₉Tm₀.₁O₁.₅", "formula": "Al43Tm5O72", "method": "Quenched from the melt with the learned potential PET-MAD, which also gave the vibrations, and relaxed with its cell in r²SCAN (our DFT code). The gap with vibrations is from one snapshot, so its difference from the gap at rest is noisy. A gap is at Γ. It passes over one filled level for every 20 anions, and up to as many empty ones that are spread over fewer than ten atoms. Our DFT code is version 0.2.0, and VASP is version 6.6.1, in our patched build r10. PET-MAD gives forces in two ways, as the gradient of its energy and by a quicker direct prediction, which needn't agree with it. This cell was quenched with the gradient, and the glasses in the method's own check against measurements with the direct forces. The optical permittivity is from r²SCAN in VASP.", "check_against_measurements": {"summary": "Barriers for holes were compared with 18 photoemission values from three groups, mostly of simple oxides on GaN. A change of insulator within one group's values was 0.63 eV off, against 1.03 eV for predicting no change, but among the metal oxides alone it was hardly better than predicting no change. Barriers for electrons failed the same check (1.6 eV off, no better than no change), and oxynitrides, the interface's own dipole and the other properties are unchecked.", "properties": {"barrier for holes": {"bar": "missed, with an error in a change of 0.63 eV, where 0.5 was allowed and predicting no change gives 1.03", "least_change_taken_as_resolved": "0.65 eV"}}, "failed": {"barrier for electrons": "an error in a change of 1.63 eV, against a bar of 0.50 and 1.60 for predicting no change"}}, "known_limit": "Against 12 measured cases on GaN and SiC, ten of this method's conduction edges were within about 0.8 eV, as often high as low. MgO's was about 3 eV too low, and that of an oxide of Al and Ti 1.5 eV too high. So a change in the barrier for electrons between insulators was no better than predicting none. Where our DFT code holds a lanthanide's 4f shell in the core, it uses pslibrary's PAW files with an added f projector. That projector was set by agreement with VASP, so a repeat in VASP isn't wholly independent.", "caveats": ["The learned potential treated Tm as Lu. DFT has Tm with its 4f shell in the core, so the edges leave out any 4f levels.", "By our own rule, a cell is partly crystallised if its cations' strongest Bragg peak is over half a perfect crystal's. Glassy ones have 0.15 to 0.4 of it, and some lie between.", "The hybrid's gaps of these glasses can miss those of real films by about 2 eV either way. Silica's is 9.9 eV against a measured 8.9 (Afanas'ev and Stesmans, 2000), and MgO's barriers on GaN are 2.3 eV for holes and 0.1 for electrons, against a measured 1.2 and 2.8 (Supardan and colleagues, 2019)."], "quench_ps": 14.1, "partly_crystallised": false, "density_g_cm3": 4.026, "optical_permittivity_zz": 2.937, "gap_ev": {"r2scan": 4.796, "hse06": 5.863, "dielectric_dependent_pbe0": 7.526, "dielectric_dependent_pbe0_with_vibrations": 7.219}, "cations": {"Al": {"anions_around": 4.651, "median_bond_angstrom": 1.82}, "Tm": {"anions_around": 7.2, "median_bond_angstrom": 2.252}}, "largest_force_left_ev_angstrom": 0.032, "structure_from_learned_potential": {"lattice_angstrom": [[10.93, 0.0, 0.0], [0.0, 10.93, 0.0], [0.0, 0.0, 10.93]], "sites_fractional": [["O", 0.6691, 0.5726, 0.9556], ["O", 0.5739, 0.9386, 0.5555], ["O", 0.1615, 0.1489, 0.6763], ["O", 0.7344, 0.8687, 0.7307], ["O", 0.0241, 0.3765, 0.1925], ["O", 0.0194, 0.2877, 0.9679], ["O", 0.2432, 0.8882, 0.248], ["Al", 0.0973, 0.8063, 0.2243], ["Tm", 0.6802, 0.7647, 0.5675], ["O", 0.6191, 0.123, 0.1727], ["O", 0.6371, 0.8771, 0.3172], ["O", 0.3282, 0.836, 0.0149], ["O", 0.1949, 0.6698, 0.63], ["O", 0.8202, 0.9133, 0.4837], ["Al", 0.7039, 0.4345, 0.4564], ["O", 0.6212, 0.3845, 0.7812], ["Al", 0.1515, 0.8016, 0.7023], ["Al", 0.0483, 0.9574, 0.9222], ["Tm", 0.0901, 0.326, 0.6184], ["Tm", 0.176, 0.2754, 0.0952], ["O", 0.2848, 0.33, 0.5807], ["Al", 0.7402, 0.1931, 0.2694], ["Al", 0.3884, 0.4544, 0.1017], ["Al", 0.7884, 0.0654, 0.5422], ["Al", 0.9917, 0.4256, 0.8545], ["Tm", 0.872, 0.7412, 0.7925], ["Al", 0.7959, 0.8878, 0.315], ["O", 0.6729, 0.5957, 0.4113], ["O", 0.5301, 0.4205, 0.4959], ["Al", 0.3892, 0.7151, 0.4654], ["Al", 0.3736, 0.68, 0.7369], ["Al", 0.9343, 0.1743, 0.8765], ["O", 0.382, 0.0818, 0.5757], ["O", 0.2679, 0.6356, 0.871], ["Al", 0.4977, 0.3153, 0.8656], ["Tm", 0.4549, 0.8745, 0.1979], ["Al", 0.7368, 0.8824, 0.0374], ["O", 0.8544, 0.4657, 0.3709], ["O", 0.4862, 0.9732, 0.7902], ["O", 0.0521, 0.8206, 0.828], ["Al", 0.3147, 0.1948, 0.666], ["O", 0.0172, 0.934, 0.3271], ["Al", 0.8837, 0.5428, 0.6201], ["O", 0.9426, 0.5545, 0.7693], ["O", 0.5543, 0.2203, 0.9784], ["Al", 0.0078, 0.4165, 0.3679], ["O", 0.4401, 0.0181, 0.3377], ["O", 0.0601, 0.2799, 0.4248], ["O", 0.72, 0.1276, 0.6793], ["Al", 0.0466, 0.0463, 0.6463], ["Al", 0.1892, 0.9067, 0.4113], ["O", 0.7868, 0.2619, 0.1214], ["Al", 0.3412, 0.1162, 0.4196], ["Al", 0.0919, 0.5404, 0.1746], ["O", 0.8976, 0.7063, 0.5813], ["O", 0.3856, 0.5147, 0.7066], ["O", 0.9313, 0.5993, 0.1678], ["O", 0.4859, 0.4674, 0.2398], ["Al", 0.8073, 0.6035, 0.0477], ["O", 0.1113, 0.7511, 0.4018], ["O", 0.3049, 0.8522, 0.7463], ["Al", 0.8217, 0.6049, 0.2946], ["Al", 0.2239, 0.9831, 0.1025], ["O", 0.1849, 0.0699, 0.4226], ["O", 0.3169, 0.569, 0.4661], ["O", 0.3872, 0.2525, 0.3621], ["O", 0.1567, 0.6851, 0.1352], ["Al", 0.6522, 0.998, 0.7824], ["Al", 0.9113, 0.348, 0.0798], ["O", 0.4224, 0.6232, 0.0799], ["O", 0.6989, 0.0101, 0.9426], ["O", 0.2044, 0.0152, 0.9315], ["O", 0.7231, 0.6133, 0.6921], ["O", 0.4716, 0.7309, 0.6054], ["Al", 0.1521, 0.6027, 0.4804], ["O", 0.8912, 0.4736, 0.9817], ["O", 0.5902, 0.8154, 0.0599], ["Al", 0.6233, 0.5497, 0.7999], ["O", 0.9341, 0.3009, 0.7507], ["Al", 0.5691, 0.603, 0.2796], ["O", 0.8709, 0.7482, 0.344], ["O", 0.6997, 0.1061, 0.4123], ["Al", 0.5052, 0.3496, 0.3497], ["O", 0.7013, 0.615, 0.1822], ["O", 0.321, 0.8602, 0.4938], ["O", 0.7809, 0.2267, 0.8862], ["Al", 0.5803, 0.9973, 0.4067], ["O", 0.1176, 0.5289, 0.3334], ["Al", 0.4726, 0.1675, 0.1095], ["O", 0.2215, 0.4739, 0.0883], ["O", 0.3831, 0.0379, 0.0864], ["Al", 0.9697, 0.0286, 0.1606], ["O", 0.4115, 0.4334, 0.9356], ["Al", 0.5472, 0.6769, 0.9896], ["O", 0.1481, 0.4112, 0.8044], ["O", 0.6657, 0.3239, 0.3389], ["O", 0.8245, 0.7565, 0.9813], ["O", 0.9451, 0.0658, 0.0022], ["O", 0.8231, 0.9372, 0.165], ["O", 0.9464, 0.1086, 0.5357], ["O", 0.5105, 0.6722, 0.8322], ["Al", 0.2888, 0.4779, 0.8343], ["Al", 0.3849, 0.4526, 0.5588], ["Al", 0.4232, 0.9247, 0.6255], ["Al", 0.9611, 0.8123, 0.4719], ["O", 0.077, 0.8975, 0.5845], ["Al", 0.759, 0.2921, 0.7316], ["O", 0.7866, 0.4, 0.5944], ["O", 0.9775, 0.0422, 0.7887], ["Al", 0.0302, 0.1259, 0.3852], ["O", 0.1285, 0.1061, 0.1719], ["O", 0.3875, 0.2337, 0.7948], ["O", 0.0277, 0.4977, 0.5369], ["Al", 0.2766, 0.6824, 0.0254], ["Al", 0.3495, 0.9415, 0.8882], ["O", 0.369, 0.289, 0.1223], ["O", 0.9033, 0.1353, 0.2789], ["Al", 0.701, 0.1646, 0.0146], ["O", 0.4613, 0.7151, 0.3224], ["O", 0.0667, 0.8996, 0.0891]]}, "structure_after_r2scan": {"lattice_angstrom": [[10.693, -0.009, 0.211], [-0.009, 11.245, -0.133], [0.211, -0.133, 10.835]], "sites_fractional": [["O", 0.6784, 0.5828, 0.9441], ["O", 0.5751, 0.9312, 0.5638], ["O", 0.1657, 0.1551, 0.6747], ["O", 0.732, 0.8569, 0.7364], ["O", 0.01, 0.3841, 0.1944], ["O", 0.0131, 0.2903, 0.9657], ["O", 0.2398, 0.89, 0.2512], ["Al", 0.0961, 0.8093, 0.2205], ["Tm", 0.6821, 0.7617, 0.5588], ["O", 0.6166, 0.1181, 0.1777], ["O", 0.6454, 0.874, 0.3242], ["O", 0.337, 0.8405, 0.0124], ["O", 0.202, 0.6775, 0.6265], ["O", 0.8275, 0.9194, 0.4939], ["Al", 0.7011, 0.4318, 0.4603], ["O", 0.625, 0.383, 0.7887], ["Al", 0.1553, 0.8102, 0.6942], ["Al", 0.0528, 0.9642, 0.9182], ["Tm", 0.0873, 0.3209, 0.6105], ["Tm", 0.1627, 0.2762, 0.0966], ["O", 0.2913, 0.3217, 0.5647], ["Al", 0.7383, 0.1858, 0.2723], ["Al", 0.378, 0.4566, 0.1007], ["Al", 0.7982, 0.0713, 0.5384], ["Al", 0.9872, 0.425, 0.8533], ["Tm", 0.874, 0.736, 0.7916], ["Al", 0.8098, 0.8859, 0.3166], ["O", 0.6562, 0.5844, 0.407], ["O", 0.5255, 0.4076, 0.4934], ["Al", 0.3868, 0.7124, 0.4693], ["Al", 0.3739, 0.6734, 0.7324], ["Al", 0.9325, 0.1745, 0.8771], ["O", 0.3881, 0.0872, 0.5738], ["O", 0.2654, 0.6374, 0.8705], ["Al", 0.4989, 0.3138, 0.8778], ["Tm", 0.4582, 0.8769, 0.2013], ["Al", 0.7381, 0.882, 0.0339], ["O", 0.8553, 0.48, 0.3856], ["O", 0.4869, 0.9814, 0.7918], ["O", 0.052, 0.8296, 0.8228], ["Al", 0.3207, 0.202, 0.6657], ["O", 0.9935, 0.9122, 0.3153], ["Al", 0.8818, 0.5393, 0.6166], ["O", 0.9324, 0.5474, 0.7703], ["O", 0.5453, 0.2239, 0.9959], ["Al", 0.0095, 0.4229, 0.3663], ["O", 0.4437, 0.0034, 0.3504], ["O", 0.0706, 0.2876, 0.4088], ["O", 0.7244, 0.1208, 0.6812], ["Al", 0.0527, 0.0528, 0.6388], ["Al", 0.1965, 0.9042, 0.4196], ["O", 0.7867, 0.2519, 0.1228], ["Al", 0.3494, 0.1148, 0.4162], ["Al", 0.0858, 0.5479, 0.1702], ["O", 0.9168, 0.7046, 0.5884], ["O", 0.3805, 0.5116, 0.7051], ["O", 0.9277, 0.6108, 0.1737], ["O", 0.4787, 0.4629, 0.2374], ["Al", 0.809, 0.6097, 0.0485], ["O", 0.1139, 0.753, 0.4027], ["O", 0.307, 0.8583, 0.7454], ["Al", 0.8088, 0.6052, 0.3005], ["Al", 0.2228, 0.9901, 0.1115], ["O", 0.1886, 0.0664, 0.4194], ["O", 0.3178, 0.5647, 0.4628], ["O", 0.4175, 0.225, 0.3229], ["O", 0.1554, 0.6888, 0.1306], ["Al", 0.6577, 0.9929, 0.7805], ["Al", 0.9003, 0.3506, 0.0807], ["O", 0.42, 0.624, 0.0798], ["O", 0.6998, 0.0074, 0.943], ["O", 0.2114, 0.0216, 0.9368], ["O", 0.722, 0.6043, 0.6731], ["O", 0.4764, 0.7152, 0.6007], ["Al", 0.1508, 0.6048, 0.4784], ["O", 0.8898, 0.4755, 0.9892], ["O", 0.592, 0.8122, 0.0571], ["Al", 0.6256, 0.5454, 0.7931], ["O", 0.9327, 0.2988, 0.7513], ["Al", 0.5564, 0.5995, 0.2759], ["O", 0.8459, 0.7411, 0.3695], ["O", 0.6966, 0.1066, 0.4193], ["Al", 0.5115, 0.3475, 0.3419], ["O", 0.695, 0.6115, 0.18], ["O", 0.3259, 0.8591, 0.5023], ["O", 0.7743, 0.2211, 0.888], ["Al", 0.5861, 0.9904, 0.4161], ["O", 0.1175, 0.5353, 0.328], ["Al", 0.4604, 0.1764, 0.1403], ["O", 0.2093, 0.4727, 0.0798], ["O", 0.3783, 0.0445, 0.1115], ["Al", 0.9629, 0.0254, 0.1594], ["O", 0.4128, 0.4382, 0.936], ["Al", 0.5489, 0.6777, 0.9851], ["O", 0.1471, 0.4133, 0.7984], ["O", 0.6752, 0.3237, 0.3363], ["O", 0.8334, 0.758, 0.9858], ["O", 0.9509, 0.0705, 0.0032], ["O", 0.8196, 0.9358, 0.1621], ["O", 0.958, 0.1204, 0.5298], ["O", 0.51, 0.6663, 0.8285], ["Al", 0.286, 0.4801, 0.8406], ["Al", 0.3804, 0.4525, 0.5566], ["Al", 0.4212, 0.9353, 0.6296], ["Al", 0.9607, 0.8099, 0.4742], ["O", 0.0857, 0.9056, 0.5776], ["Al", 0.7587, 0.2869, 0.7329], ["O", 0.7868, 0.3888, 0.5932], ["O", 0.9825, 0.0466, 0.7857], ["Al", 0.0443, 0.1381, 0.3668], ["O", 0.1197, 0.1093, 0.1913], ["O", 0.3905, 0.2432, 0.7941], ["O", 0.035, 0.4937, 0.5377], ["Al", 0.2811, 0.6926, 0.0218], ["Al", 0.3518, 0.9419, 0.8874], ["O", 0.3526, 0.2968, 0.1186], ["O", 0.9005, 0.1286, 0.2832], ["Al", 0.6919, 0.159, 0.0196], ["O", 0.4543, 0.7164, 0.3193], ["O", 0.0722, 0.9064, 0.0869]]}, "run_times": ["r²SCAN and HSE06 on the channel's crystal in our DFT code (4 atoms): 11 s on 16 vCPUs (Intel Xeon).", "melt and quench of the insulator on the channel with PET-MAD, 10 runs (302 atoms): 809 to 3,175 s each on 16 vCPUs (AMD EPYC, Intel Xeon).", "r²SCAN relaxation of the stack in our DFT code, 10 runs (392 atoms): 352 to 1,225 s each on 16 vCPUs (AMD EPYC, Intel Xeon).", "melt, quench and vibrations of the glass with PET-MAD, on its energy's gradient, 6 runs (120 atoms): 2,624 to 3,405 s each on 4 vCPUs (AMD EPYC, Intel Xeon).", "r²SCAN relaxation of the glass in our DFT code, 6 runs (120 atoms): 101 to 210 s each on 16 vCPUs (AMD EPYC, Intel Xeon).", "levels of the glass in our DFT code, once with HSE06 and twice with dielectric-dependent PBE0, 6 runs (120 atoms): 159 to 595 s each on 16 vCPUs (AMD EPYC, Intel Xeon)."]}